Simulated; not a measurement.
{"material": "amorphous SiO₂/largely crystalline HfO₂ with an oxide layer of 50% V and 50% Y", "family": "dipole layers between amorphous silica and largely crystalline hafnia", "design": {"dopant": "V", "codopant": "Y", "share": 50}, "added_cations_1e14_per_cm2": {"V": 3.63, "Y": 3.63}, "method": "Learned potentials made this structure. NEP89 quenched the two films, and PET-MAD relaxed them, and then, with every mass set to 25 u, melted the middle of the stack at 5000 K, held it at 3200 K for 4.5 ps, cooled it to 1400 K in 9 ps and then to 100 K, and relaxed it. r²SCAN at 500 eV (PAW, Γ point, dipole correction) then relaxed it for up to 12 steps, towards 0.12 eV/Å. Atoms tagged 0 stayed where the potentials put them, and those tagged 2 moved as one body. The undoped stacks' and crystalline oxides' values were calculated beforehand in the DFT code, with the same PAW files. A threshold shift is the vacuum step of a blank, which is the same stack with a layer of HfO₂, less this stack's.", "check_against_measurements": "This method missed its check: for six elements, differences between mean shifts were 0.32 V off, where 0.25 was allowed and predicting no change gives 0.44. That supports a large change's direction, and not its size. The other quantities are unchecked. No measured shift was compared for V. Measured with Y alone, in other stacks: −0.14 V for 0.1 nm of its oxide, and −0.22 V for 0.7 nm (Zheng et al., IEEE Transactions on Electron Devices, 2022).", "limits": "There is no silicon channel, gate metal or fixed charge, and the layer was put at the interface by hand. The potentials have no explicit long-range electrostatics. PET-MAD's energies favour large dipoles more than r²SCAN's do, so it probably exaggerates differences between layers. The slab's free faces can set its gap. The melt's height is fixed by an assumed volume for each oxide, which the added thickness mostly repeats.", "note": "This is one small glass. Its step scatters from glass to glass by 0.6 to 1.2 V, depending on the layer, so only the mean of many is a prediction. A state's shares are as the DFT code divides it among the atoms, and another division would give other shares.", "zero_of_the_shifts": "The blank only adds HfO₂ to HfO₂, which should shift nothing, yet its vacuum step lies 0.26 ± 0.05 V from that of the stack with no layer, for an unknown cause. So the zero of these shifts is unsure by about that much, and those from the blank were mostly more negative than the measured ones. This layer's mean shift is negative from the blank and positive from the stack with no layer, so the calculation doesn't show which way it moves a threshold.", "threshold_shift_of_all_cells_V": {"mean": -0.261, "standard_error": 0.068, "cells": 127, "mean_from_the_stack_with_no_layer": 0.007}, "r2SCAN": {"vacuum_step_hafnia_less_silica_eV": -0.852, "slab_gap_eV": 2.64, "highest_filled_state_shares": {"O": 0.94, "Si": 0.0, "Hf": 0.04, "V": 0.01, "Y": 0.01}, "lowest_empty_state_shares": {"O": 0.28, "Si": 0.01, "Hf": 0.02, "V": 0.68, "Y": 0.01}, "threshold_shift_V": -0.064, "largest_force_left_eV_per_angstrom": 0.115, "dopants": {"V": {"effective_coordination_number": 3.74, "oxygen_bond_angstrom": 1.716, "share_of_its_oxygens_on_Si": 0.12, "share_of_its_oxygens_on_Hf": 0.59}, "Y": {"effective_coordination_number": 5.41, "oxygen_bond_angstrom": 2.276, "share_of_its_oxygens_on_Si": 0.44, "share_of_its_oxygens_on_Hf": 0.33}}, "Si_O_Si_bridges": 44, "oxygens_on_one_Si": 8, "O_O_bonds": 0}, "structure_from_the_learned_potentials": {"cell_angstrom": [10.5, 10.5, 30.0], "elements": "O O O O O O O O O O Si O O Si O Si O Si Si Si O O Si O Si Si O O O O O O O O O Si Si Si Si O O O O Si Si Si Si O O O O O O Si O Si Si Si O Si Si O O O Si O O O O O O O O O Hf O O Hf O O O O Hf Hf O Hf Hf O O O O O O O Hf Hf Hf O O O Hf O O O O Hf O O O O O Hf Hf O O O O Hf O O O Hf Hf O O Hf Hf O O O Hf O Hf O O Hf Hf O Hf O Hf O O O V Y Y O O O V O O O O Y O V O V O O O O Y O O O", "tags": "111111010110011001101100110001111110100000001100101011010100010101000000212212122222111121121111122112211112221212222211212122112222211111212211111111111111111111111111", "positions_angstrom": [[10.425, 4.464, 15.688], [4.742, 7.076, 13.378], [9.615, 9.893, 10.921], [1.526, 0.127, 9.953], [10.348, 4.256, 10.633], [9.501, 3.181, 13.575], [4.453, 9.65, 6.908], [9.323, 0.536, 13.202], [8.537, 1.467, 6.46], [9.087, 6.53, 11.115], [3.847, 6.174, 12.264], [7.376, 3.233, 5.147], [0.946, 4.693, 7.149], [2.792, 3.536, 12.935], [5.882, 0.294, 10.818], [6.876, 3.673, 9.07], [5.668, 2.308, 6.672], [5.383, 9.542, 11.667], [1.041, 3.135, 10.632], [7.638, 4.477, 6.188], [7.667, 4.573, 10.154], [6.983, 2.111, 9.491], [7.037, 1.801, 5.932], [3.736, 7.984, 8.968], [10.316, 1.819, 13.227], [10.498, 10.33, 9.637], [4.227, 7.091, 6.561], [0.634, 2.072, 6.74], [2.06, 8.692, 7.042], [9.296, 8.361, 13.035], [2.509, 6.946, 11.921], [4.609, 5.977, 10.816], [6.296, 9.203, 12.959], [0.432, 2.003, 11.681], [9.791, 5.812, 13.516], [10.15, 5.696, 7.172], [8.898, 6.846, 12.688], [1.544, 3.213, 7.478], [5.978, 0.838, 9.319], [6.539, 0.26, 5.555], [0.088, 8.867, 8.874], [5.784, 6.479, 8.537], [7.687, 3.846, 7.686], [4.573, 2.698, 7.798], [6.224, 7.736, 13.651], [4.966, 7.124, 9.754], [0.469, 8.68, 7.292], [9.09, 5.178, 6.047], [5.62, 8.295, 10.634], [5.279, 3.87, 8.712], [3.848, 9.745, 12.145], [10.352, 9.984, 6.516], [2.432, 3.564, 11.336], [9.951, 9.726, 12.501], [9.738, 0.863, 8.647], [10.397, 4.442, 14.064], [5.798, 6.813, 6.93], [9.166, 5.241, 10.146], [4.536, 1.378, 8.754], [9.944, 0.983, 7.046], [3.575, 8.362, 7.378], [7.334, 6.712, 13.108], [6.461, 5.6, 6.101], [1.43, 4.101, 13.659], [6.073, 9.755, 6.772], [3.332, 2.16, 13.527], [9.519, 5.755, 8.666], [6.605, 8.215, 6.62], [3.15, 3.108, 7.137], [6.627, 10.364, 8.187], [1.504, 2.949, 9.066], [10.481, 7.232, 6.775], [4.619, 1.348, 23.036], [2.586, 7.95, 21.136], [1.116, 8.069, 24.425], [1.114, 9.323, 22.842], [8.322, 10.478, 19.143], [6.365, 5.484, 23.325], [4.859, 4.782, 18.95], [1.119, 6.597, 23.038], [6.365, 4.11, 24.795], [8.113, 9.325, 22.842], [9.866, 5.486, 23.325], [4.618, 2.817, 24.427], [6.395, 10.142, 20.983], [1.166, 3.944, 20.595], [9.857, 1.519, 18.993], [9.732, 5.268, 21.152], [8.116, 6.6, 23.035], [7.767, 7.41, 20.336], [1.123, 2.78, 18.853], [1.119, 4.072, 22.845], [10.161, 8.199, 20.109], [4.611, 0.52, 19.354], [2.919, 6.789, 19.588], [1.164, 9.376, 20.738], [6.576, 1.085, 19.091], [2.868, 1.67, 24.853], [2.866, 4.111, 24.804], [9.947, 2.802, 20.759], [8.107, 3.772, 20.673], [9.861, 1.671, 24.852], [2.868, 6.921, 24.853], [6.328, 5.176, 21.133], [8.044, 5.094, 19.104], [6.416, 6.352, 19.318], [1.126, 5.7, 19.555], [6.366, 9.361, 24.801], [8.117, 1.353, 23.027], [4.616, 6.6, 23.034], [2.842, 0.118, 21.219], [9.864, 0.235, 23.326], [4.645, 3.808, 20.819], [6.365, 6.919, 24.852], [9.866, 6.921, 24.851], [4.622, 9.324, 22.84], [4.613, 4.072, 22.844], [2.866, 0.235, 23.325], [4.886, 7.49, 20.088], [4.828, 4.632, 16.138], [1.115, 1.348, 23.042], [2.708, 1.215, 19.106], [4.618, 8.069, 24.425], [9.891, 10.437, 21.32], [2.866, 9.362, 24.794], [8.116, 2.819, 24.421], [4.409, 9.39, 20.652], [6.19, 2.534, 20.66], [8.116, 4.077, 22.839], [6.371, 1.668, 24.85], [8.115, 8.07, 24.426], [9.865, 4.113, 24.797], [6.368, 0.232, 23.325], [8.066, 2.474, 19.125], [0.933, 0.276, 19.336], [9.633, 6.419, 19.394], [8.329, 9.273, 20.725], [2.101, 4.719, 16.997], [1.116, 2.821, 24.43], [10.257, 6.508, 17.484], [2.867, 5.483, 23.33], [9.861, 9.362, 24.798], [3.431, 2.691, 17.685], [3.05, 5.238, 21.118], [4.808, 3.636, 17.477], [1.219, 2.582, 16.481], [3.8, 6.692, 15.766], [6.021, 2.47, 17.583], [2.436, 0.535, 17.087], [2.597, 7.175, 17.556], [0.965, 5.813, 16.466], [9.965, 1.703, 17.106], [0.91, 1.484, 14.389], [6.287, 9.812, 17.579], [2.803, 9.128, 19.038], [2.638, 0.139, 14.025], [3.229, 8.965, 15.591], [6.511, 8.262, 17.012], [3.836, 4.787, 13.096], [2.305, 9.201, 17.132], [6.279, 7.935, 15.244], [5.29, 7.189, 17.58], [1.646, 6.596, 15.149], [2.965, 2.726, 20.559], [2.225, 8.87, 10.984], [0.77, 9.044, 16.826], [7.765, 7.517, 17.819], [1.076, 9.642, 12.718]]}, "structure_after_r2SCAN": {"cell_angstrom": [10.5, 10.5, 30.0], "elements": "O O O O O O O O O O Si O O Si O Si O Si Si Si O O Si O Si Si O O O O O O O O O Si Si Si Si O O O O Si Si Si Si O O O O O O Si O Si Si Si O Si Si O O O Si O O O O O O O O O Hf O O Hf O O O O Hf Hf O Hf Hf O O O O O O O Hf Hf Hf O O O Hf O O O O Hf O O O O O Hf Hf O O O O Hf O O O Hf Hf O O Hf Hf O O O Hf O Hf O O Hf Hf O Hf O Hf O O O V Y Y O O O V O O O O Y O V O V O O O O Y O O O", "tags": "111111010110011001101100110001111110100000001100101011010100010101000000212212122222111121121111122112211112221212222211212122112222211111212211111111111111111111111111", "positions_angstrom": [[10.383, 4.727, 15.625], [4.748, 7.146, 13.375], [9.614, 9.933, 10.915], [1.527, 0.132, 9.944], [10.342, 4.314, 10.639], [9.52, 3.271, 13.56], [4.453, 9.65, 6.908], [9.319, 0.601, 13.191], [8.537, 1.467, 6.46], [9.016, 6.606, 11.05], [3.874, 6.226, 12.265], [7.376, 3.233, 5.147], [0.946, 4.693, 7.149], [2.798, 3.615, 12.924], [5.89, 0.334, 10.823], [6.876, 3.673, 9.07], [5.668, 2.308, 6.672], [5.39, 9.572, 11.648], [1.026, 3.185, 10.622], [7.638, 4.477, 6.188], [7.662, 4.574, 10.155], [6.987, 2.11, 9.467], [7.037, 1.801, 5.932], [3.736, 7.984, 8.968], [10.303, 1.89, 13.206], [10.502, 10.333, 9.629], [4.227, 7.091, 6.561], [0.634, 2.072, 6.74], [2.06, 8.692, 7.042], [9.268, 8.424, 13.008], [2.53, 6.977, 11.909], [4.647, 6.008, 10.83], [6.338, 9.231, 12.902], [0.416, 2.052, 11.661], [9.846, 5.889, 13.361], [10.15, 5.696, 7.172], [8.874, 6.918, 12.628], [1.544, 3.213, 7.478], [5.978, 0.838, 9.319], [6.539, 0.26, 5.555], [0.088, 8.867, 8.874], [5.784, 6.479, 8.537], [7.687, 3.846, 7.686], [4.573, 2.698, 7.798], [6.239, 7.79, 13.634], [4.972, 7.144, 9.749], [0.469, 8.68, 7.292], [9.09, 5.178, 6.047], [5.622, 8.339, 10.597], [5.279, 3.87, 8.712], [3.86, 9.774, 12.13], [10.352, 9.984, 6.516], [2.395, 3.649, 11.34], [9.945, 9.786, 12.495], [9.738, 0.863, 8.647], [10.403, 4.552, 14.013], [5.798, 6.813, 6.93], [9.142, 5.273, 10.144], [4.536, 1.378, 8.754], [9.944, 0.983, 7.046], [3.575, 8.362, 7.378], [7.334, 6.738, 13.108], [6.461, 5.6, 6.101], [1.463, 4.168, 13.724], [6.073, 9.755, 6.772], [3.356, 2.244, 13.494], [9.519, 5.755, 8.666], [6.605, 8.215, 6.62], [3.15, 3.108, 7.137], [6.627, 10.364, 8.187], [1.504, 2.949, 9.066], [10.481, 7.232, 6.775], [4.476, 1.721, 22.916], [2.429, 8.322, 21.043], [0.974, 8.442, 24.306], [0.971, 9.696, 22.723], [8.207, 10.839, 19.011], [6.223, 5.858, 23.206], [4.782, 5.073, 18.831], [0.976, 6.971, 22.918], [6.222, 4.483, 24.676], [7.97, 9.698, 22.723], [9.724, 5.859, 23.206], [4.476, 3.191, 24.308], [6.27, 10.497, 20.852], [1.037, 4.306, 20.464], [9.735, 1.904, 18.833], [9.601, 5.648, 21.024], [7.973, 6.974, 22.916], [7.633, 7.762, 20.272], [1.022, 3.161, 18.711], [0.977, 4.445, 22.726], [10.022, 8.585, 19.942], [4.489, 0.868, 19.24], [2.769, 7.147, 19.533], [1.008, 9.758, 20.623], [6.462, 1.425, 18.999], [2.726, 2.043, 24.734], [2.723, 4.484, 24.684], [9.829, 3.182, 20.622], [7.989, 4.136, 20.559], [9.719, 2.044, 24.733], [2.726, 7.294, 24.734], [6.184, 5.538, 21.029], [7.912, 5.457, 18.992], [6.288, 6.704, 19.258], [0.99, 6.052, 19.424], [6.223, 9.734, 24.681], [7.974, 1.726, 22.908], [4.474, 6.973, 22.914], [2.699, 0.488, 21.092], [9.721, 0.608, 23.207], [4.523, 4.145, 20.713], [6.222, 7.292, 24.733], [9.724, 7.294, 24.732], [4.48, 9.697, 22.721], [4.471, 4.446, 22.725], [2.723, 0.608, 23.206], [4.737, 7.85, 19.982], [4.831, 4.916, 16.014], [0.973, 1.721, 22.923], [2.593, 1.566, 19.004], [4.475, 8.442, 24.306], [9.752, 10.811, 21.196], [2.724, 9.735, 24.675], [7.974, 3.192, 24.302], [4.27, 9.747, 20.544], [6.067, 2.884, 20.572], [7.974, 4.45, 22.72], [6.228, 2.041, 24.731], [7.973, 8.443, 24.307], [9.722, 4.486, 24.677], [6.226, 0.606, 23.205], [7.936, 2.836, 19.018], [0.802, 0.659, 19.218], [9.494, 6.795, 19.254], [8.202, 9.636, 20.599], [2.148, 5.112, 16.792], [0.974, 3.194, 24.31], [10.15, 6.81, 17.348], [2.725, 5.856, 23.211], [9.719, 9.736, 24.678], [3.338, 3.024, 17.567], [2.922, 5.605, 20.994], [4.742, 3.947, 17.363], [1.214, 2.87, 16.361], [3.716, 6.915, 15.768], [5.93, 2.761, 17.47], [2.377, 0.829, 17.001], [2.483, 7.515, 17.486], [0.893, 6.139, 16.345], [9.907, 2.06, 16.954], [0.911, 1.582, 14.35], [6.161, 10.125, 17.454], [2.663, 9.488, 18.948], [2.636, 0.263, 13.994], [3.238, 9.202, 15.558], [6.458, 8.577, 16.931], [3.851, 4.843, 13.082], [2.243, 9.492, 17.048], [6.299, 8.081, 15.205], [5.243, 7.485, 17.507], [1.536, 6.956, 15.046], [2.838, 3.092, 20.454], [2.23, 8.901, 10.998], [0.716, 9.363, 16.672], [7.72, 7.916, 17.795], [1.066, 9.701, 12.71]]}, "run_times": ["melt and quench of 2 cells with the learned potential PET-MAD, 64 runs (168 atoms): 2,280 to 5,525 s each on 4 vCPUs (AMD EPYC, Intel Xeon).", "r²SCAN relaxation, 128 runs (168 atoms): 89 to 735 s each on 16 vCPUs (AMD EPYC, Intel Xeon).", "HSE06 single point, 4 runs (168 atoms): 454 to 712 s each on 16 vCPUs (AMD EPYC)."]}